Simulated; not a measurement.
{"formula": "V6MnGa", "space_group": "Pm-3", "property": "relaxed structure and formation energy", "method": {"name": "r²SCAN", "program": "dft", "known_error": "On magnetic metals in our tests, it missed measured formation enthalpies by 0.08 eV per atom and volumes by 2% on average. Its competing phases and elements may have used one too. Put on one zero, their energies agreed within 0.13 meV per atom in nine of ten, but about one magnetic run in fifty ended in another state."}, "notes": ["A learned potential took the relaxation's first steps, and DFT finished it. No distortion of lower symmetry was looked for, except any that an order of spins or orbitals brings, so the crystal may be unstable against one.", "The hull is built from a list of measured and predicted phases of these elements, in the same method. Most of those were relaxed by a learned potential and then loosely by DFT, which in a few left the potential's cell as it was.", "In our tests the cohesive energies of 22 transition metals missed by 0.4 eV per atom on average, and a compound carries its elements' errors in proportion.", "The states at the Fermi level are averaged over about 0.1 eV.", "The formation energy is relative to bcc V, antiferromagnetic δ-Mn (lower in r²SCAN than its usual form) and α-Ga.", "Our list of phases has no other structure of this formula, so none was compared.", "r²SCAN can give a metal moments that are too large, or that the real one lacks, and can choose the wrong order."], "values": {"formation_energy_eV_per_atom": -0.172, "energy_above_hull_meV_per_atom": 27, "cohesive_energy_eV_per_atom": 4.43, "band_gap_eV": 0.0, "states_at_fermi_level_per_eV_per_atom": 0.55, "unenhanced_sommerfeld_coefficient_mJ_per_K2_per_mol_of_atoms": 1.29, "density_g_per_cm3": 6.78, "volume_Å3_per_atom": 13.18, "magnetic_order": "ferrimagnetic", "kind_of_order_is_decided_in_this_method": true, "net_moment_μB_per_formula_unit": 0.14, "dimensions_of_bonding": 3, "is_polar": false, "nearest_neighbours_Å": {"V–V": 2.3, "V–Mn": 2.63, "V–Ga": 2.66}, "neighbours": {"V": "10 V (1 at 2.30, 1 at 2.43 and 8 at 2.89 Å), 2 Mn at 2.63 Å and 2 Ga at 2.66 Å", "Mn": "12 V at 2.63 Å [distorted icosahedron]", "Ga": "12 V at 2.66 Å [icosahedron]"}, "lowest_mixture_of_other_formulas": [{"formula": "V7Ga", "space_group": "F4_132", "share_of_atoms": 0.5, "formation_energy_eV_per_atom": -0.147, "structure_is_from": "our own calculations"}, {"formula": "V3Ga", "space_group": "Fm-3m", "share_of_atoms": 0.25, "formation_energy_eV_per_atom": -0.278, "structure_is_from": "our own calculations"}, {"formula": "VMn", "space_group": "Pm-3m", "share_of_atoms": 0.25, "formation_energy_eV_per_atom": -0.224, "structure_is_from": "the Materials Project"}], "energy_above_that_mixture_meV_per_atom": 27}, "structure": {"cell": {"a": 4.725}, "sites": [["V", "6f", 0.2433, 0, 0.5], ["Mn", "1a", 0, 0, 0], ["Ga", "1b", 0.5, 0.5, 0.5]], "relaxed_in": "r²SCAN", "before_relaxation": {"source": "a calculated one from the Open Quantum Materials Database", "space_group": "Pm-3", "cell": {"a": 4.691}, "sites": [["V", "6f", 0.2392, 0, 0.5], ["Mn", "1a", 0, 0, 0], ["Ga", "1b", 0.5, 0.5, 0.5]]}}, "notes_on_the_results": {"notes": ["The relaxed crystal is itself among the listed phases, one from OQMD."]}, "run_times": {"relaxation_and_ground_state": ["The learned potential PET-OMat, first guess at the structure, which DFT may not use (8 atoms): 7 s on 4 vCPUs (Intel Xeon).", "r²SCAN single point, 6 runs (8 atoms, spin-polarised): from 15 s (5×5×5 k-mesh) to 1.9 min (432 k-points, light settings) on 4 vCPUs (AMD EPYC), summing to 6.4 min.", "r²SCAN single point, 3 runs (16 atoms, 216 k-points, spin-polarised, light settings): 37 s to 2.9 min each on 16 vCPUs (AMD EPYC), summing to 4.2 min.", "r²SCAN relaxation, 2 runs (spin-polarised, 6 steps): 10 s (8 atoms, 432 k-points) and 29 s (16 atoms, 180 k-points) on 16 vCPUs (AMD EPYC).", "r²SCAN single point, 5 runs (8 atoms): from 8 s (432 k-points, light settings) to 18 s (864 k-points, spin-polarised) on 4 vCPUs (AMD EPYC), summing to 60 s.", "r²SCAN single point, 5 runs (16 atoms, spin-polarised): from 10 s (6×6×6 k-mesh, light settings) to 34 s (432 k-points) on 16 vCPUs (AMD EPYC), summing to 93 s.", "r²SCAN single point with band energies (8 atoms, 864 k-points, bands at 121 k-points, spin-polarised): 11 s on 16 vCPUs (AMD EPYC).", "Together these used 2.3 vCPU-hours."]}}